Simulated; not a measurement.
{"formula": "Ba3Cr2O8", "space_group": "C2", "property": "effective masses", "method": {"name": "r²SCAN+U without spin–orbit coupling or phonons, as the bare bands' conductivity masses, averaged over each edge's carriers at 300 K", "program": "The DFT code and BoltzTraP2 26.3.1"}, "notes": ["A carrier's mass is the harmonic mean over directions.", "The distance to the next band is the least at one k-point, among the states within 0.1 eV of the edge.", "A density-of-states mass is that of one band with both spins which would hold as many carriers.", "The moments are held in their order, which a real crystal may have lost at 300 K. Another order, even of nearly the same energy, can halve or double a heavy mass.", "These masses can depend strongly on the U, and with the same U two codes differed by a quarter in one of our tests. Real carriers in such a crystal may hop as small polarons, which are left out.", "Coordinates of k are in the reciprocal axes of the conventional cell.", "The remaining notes are on the crystal's structure and ground state.", "r²SCAN+U can choose the wrong magnetic order, or give one to a crystal that really has none.", "With a U, an order of the d orbitals can distort a crystal far more than it really does."], "caution": "Some of these results are doubtful; see the notes after them.", "structure": {"cell": {"a": 9.949, "b": 5.754, "c": 7.851, "beta": 114.82}, "sites": [["Ba", "2a", 0, 0, 0], ["Ba", "4c", 0.2057, 0.9772, 0.6178], ["Cr", "4c", 0.0931, 0.4771, 0.7795], ["O", "4c", 0.0116, 0.721, 0.2986], ["O", "4c", 0.017, 0.239, 0.3077], ["O", "4c", 0.1705, 0.4456, 0.0142], ["O", "4c", 0.2262, 0.4837, 0.6964]], "relaxed_in": "r²SCAN+U (U = 1 eV on Cr)", "starting_structure": "a measured one from the Crystallography Open Database"}, "values": {"electron_mass_mₑ": 13, "electron_masses_by_direction_mₑ": {"at 3° from a": 8.8, "along b": 14, "at 3° from the normal to the ab plane": 22}, "electron_density_of_states_mass_mₑ": 11, "effective_density_of_conduction_states_at_300_K_per_cm3": 9.5e+20, "conduction_bottom_at": "near k = (0.5, 0.32, 0.3)", "distance_to_the_next_conduction_band_of_its_spin_eV": 0.0, "distance_to_the_conduction_bottom_of_the_other_spin_eV": 0.81, "hole_mass_mₑ": 7.3, "hole_masses_by_direction_mₑ": {"at 5° from a": 4.8, "along b": 8.0, "at 5° from the normal to the ab plane": 13}, "hole_density_of_states_mass_mₑ": 5.4, "effective_density_of_valence_states_at_300_K_per_cm3": 3.2e+20, "valence_top_at": "zone-boundary point k = (0.5, 0.5, 0)", "distance_to_the_next_valence_band_of_its_spin_eV": 0.08, "distance_to_the_valence_top_of_the_other_spin_eV": 2.4}, "ground_state": {"method": "r²SCAN+U", "program": "dft", "energy_above_hull_meV_per_atom": 0, "magnetic_order": "ferromagnetic"}, "notes_on_the_results": {"notes": ["HSE06 puts the conduction bottom at zone-boundary point k = (0.5, 0.5, 0), so the electrons' masses may differ from these.", "The gap of these bands, 0.56 eV, is well under HSE06's, 2.32, but HSE06 can overstate the gaps of such compounds, so either may be the nearer.", "The real crystal may be a metal, without these band edges.", "The remaining notes are on the crystal's structure and ground state.", "The crystal's relaxation began in space group R-3m with 13 atoms in the primitive cell, and didn't keep that symmetry.", "In our tests on oxides of tetravalent or pentavalent Cr, so narrow a gap in r²SCAN with a U was typically a quarter of HSE06's. So it may be several times too narrow, though the only one that we could set against measurement was too wide."], "on_the_method": {"known_error": "We have no test on magnets or on bands as narrow as its electrons' and holes', whose masses depend strongly on the functional and the U, and whose real carriers often hop as small polarons."}}, "run_times": {"this_property": ["r²SCAN+U single point with band energies, 6 runs (13 atoms, 240 k-points, spin-polarised): from 24 s (bands at 33 k-points) to 60 s (bands at 294 k-points) on 16 vCPUs (AMD EPYC), summing to 4.5 min.", "BoltzTraP2, band interpolation and Boltzmann transport (13 atoms, 4 bands, 359 irreducible k-points): 5 s on 4 vCPUs (AMD EPYC).", "Together these used 72 vCPU-minutes."]}}